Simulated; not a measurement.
{"formula": "Ti2CoIr2CuGa2", "space_group": "P-4m2", "property": "magnetic ground state among collinear orders", "method": {"name": "r²SCAN", "program": "dft", "known_error": "On metals of V to Ni other than oxides and halides in our tests, it told rightly whether a magnet has a net moment or is an antiferromagnet in 82 of 96, made strong magnets' net moments 14% too large on average, and gave moments to 13 of 22 that have no magnetic order. Its competing phases and elements may have used any of our builds. Put on one zero, their energies agreed within 0.13 meV per atom in nine of ten, but about one magnetic run in fifty ended in another state."}, "notes": ["The moments are spins alone, and a site's is that within a sphere whose radius is about 0.4 of its atom's shortest bond.", "A label such as Ir2 counts that element's sites, in the structure's order.", "The values with spin–orbit coupling rest on a further run, with no atom moved and the spins started along c. All the others leave it out.", "r²SCAN puts the magnetic metals Cr, Fe and Co too low in energy beside many of their compounds, so one that has been made can seem unstable, most of all where that element is among its competing phases.", "Plain r²SCAN's moments in the antiferromagnetic metals that we tested were about right where the measured ones are large, but 1 to 2 μB too high where those are about 2 μB or less. Plain r²SCAN also gives moments, small or large, to many metals that have no magnetic order."], "caution": "Some of these results are doubtful; see the notes after them.", "structure": {"cell": {"a": 4.266, "c": 6.047}, "sites": [["Ti", "2g", 0, 0.5, 0.2458], ["Co", "1a", 0, 0, 0], ["Ir", "1b", 0.5, 0.5, 0], ["Ir", "1d", 0, 0, 0.5], ["Cu", "1c", 0.5, 0.5, 0.5], ["Ga", "2g", 0, 0.5, 0.7512]], "relaxed_in": "r²SCAN", "starting_structure": "a calculated one from the Open Quantum Materials Database"}, "values": {"magnetic_order": "antiferromagnetic", "kind_of_order_is_decided_in_this_method": true, "net_moment_μB_per_formula_unit": 0.0, "site_moments_μB": {"Co": [1.57, -1.57], "Ir2": [0.1, -0.1]}, "with_spin_orbit": {"sizes_of_spin_moments_μB": {"Co": 1.58}}, "without_it_on_the_same_k_points": {"sizes_of_spin_moments_μB": {"Co": 1.57}}, "list_of_orders": [{"order": "the ground state's order (spins opposed in all of the Co–Co pairs at 4.26 Å and none at 6.06 Å)", "energy_meV_per_magnetic_atom": -17.9}, {"order": "parallel spins", "energy_meV_per_magnetic_atom": 0}, {"order": "spins opposed in all of the Co–Co pairs at 4.26 Å and all at 6.06 Å", "energy_meV_per_magnetic_atom": 40}, {"order": "spins opposed in none of the Co–Co pairs at 4.26 Å and all at 6.06 Å", "energy_meV_per_magnetic_atom": 48}]}, "ground_state": {"method": "r²SCAN", "program": "dft", "energy_above_hull_meV_per_atom": 26}, "notes_on_the_results": {"notes": ["By their coarse meshes of k-points, the list's energies can be several meV off.", "Spins are opposed in all of the Co–Co pairs at 4.27 Å and in none at 6.04 Å. The spins form alternating (110) layers, 3.0 Å apart.", "This is the lowest state found from seven collinear starts. The list's distances and energies, per Co, are from rougher runs with fewer k-points, on the structure relaxed from parallel spins. With the two compared states relaxed and with the full k-points, this state lies 19.3 meV per Co below parallel spins. The list leaves out further states, from +88 up."]}}